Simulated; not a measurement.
{"formula": "Tl3OsF8", "space_group": "P6_3mc", "property": "band gap", "method": {"name": "HSE06, without phonons or spin–orbit coupling", "program": "dft", "known_error": "In our one test on a magnet of a 4d or 5d metal HSE06's gap was about 2 eV wider than the measured one, and in 44 magnetic insulators of 3d metals it missed by 0.7 eV on average."}, "notes": ["Whether the gap is direct is judged in the zone of the magnetic cell, which is twice as large as the crystal's primitive cell and folds its bands.", "Spin–orbit coupling, which is left out, may change this gap.", "The remaining notes are on the crystal's structure and ground state.", "The magnetic orders were compared without spin–orbit coupling, which is strong on Os, and can change which is lowest.", "r²SCAN can choose the wrong magnetic order, or give one to a crystal that really has none."], "caution": "The crystal's structure or ground state is in some doubt; see the notes after the results.", "structure": {"cell": {"a": 8.192, "c": 7.37}, "sites": [["Tl", "6c", 0.1567, 0.8433, 0], ["Os", "2b", "1/3", "2/3", 0.4771], ["F", "2a", 0, 0, 0.2693], ["F", "2b", "1/3", "2/3", 0.9783], ["F", "6c", 0.2227, 0.7773, 0.6209], ["F", "6c", 0.4439, 0.5561, 0.3335]], "relaxed_in": "r²SCAN", "starting_structure": "a calculated one from the Alexandria database"}, "values": {"band_gap_eV": 1.68, "gap_type": "indirect, but nearly direct", "least_direct_gap_eV": 1.69, "band_gap_with_spin_orbit_eV": null}, "ground_state": {"method": "r²SCAN", "program": "dft", "energy_above_hull_meV_per_atom": 40, "band_gap_eV": 0.9, "band_gap_with_spin_orbit_eV": 0.7, "magnetic_order": "antiferromagnetic"}, "notes_on_the_results": {"notes": ["HSE06 with spin–orbit coupling isn't set up here for magnets. The change that the coupling makes in r²SCAN would leave a gap of 1.48 eV, but what it does to this partly filled shell there needn't hold in HSE06.", "The remaining notes are on the crystal's structure and ground state.", "The ground state's band edges weren't searched for again with spin–orbit coupling, so its gap with that may be too wide."]}, "run_times": {"this_property": ["HSE06 single point with band energies (48 atoms, 2×2×2 k-mesh, bands at 5 k-points, spin-polarised): 5.2 min on 32 vCPUs (Intel Xeon)."]}}